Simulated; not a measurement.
{"formula": "Rb2SrCeO4", "space_group": "P2/m", "property": "relaxed structure and formation energy", "method": {"name": "r²SCAN", "program": "dft", "known_error": "On oxides and halides in our tests, it missed measured formation enthalpies by 0.07 eV per atom and volumes by 1% on average. Its competing phases and elements may have used any of our builds. Put on one zero, their energies agreed within 0.13 meV per atom in nine of ten, but about one magnetic run in fifty ended in another state."}, "notes": ["A learned potential took the relaxation's first steps, and DFT finished it. No distortion of lower symmetry was looked for, except any that an order of spins or orbitals brings, so the crystal may be unstable against one.", "The hull is built from a list of measured and predicted phases of these elements, in the same method. Most of those were relaxed by a learned potential and then loosely by DFT, which in a few left the potential's cell as it was.", "A label such as Rb1 counts that element's sites, in the structure's order.", "The formation energy is relative to bcc Rb, fcc Sr (ferromagnetic in r²SCAN, unlike the real metal; the moments lower that metal by about 8 meV per Sr atom), fcc Ce and O₂ molecules.", "Our list of phases has no other structure of this formula, so none was compared.", "The gap in r²SCAN is typically 20 to 30% too narrow, by our tests."], "values": {"formation_energy_eV_per_atom": -2.681, "energy_above_hull_meV_per_atom": 0, "cohesive_energy_eV_per_atom": 5.01, "band_gap_eV": 2.42, "gap_is_direct": false, "least_direct_gap_eV": 2.45, "density_g_per_cm3": 5.12, "volume_Å3_per_atom": 18.77, "magnetic_order": "none", "dimensions_of_bonding": 3, "is_polar": false, "nearest_neighbours_Å": {"Ce–O": 2.2, "Sr–O": 2.52, "Rb–O": 2.86}, "neighbours": {"Rb1": "6 O (4 at 3.00 and 2 at 3.15 Å) [RbO₆ octahedron, angles 75 to 105°]", "Rb2": "6 O (2 at 2.86 and 4 at 2.89 Å)", "Sr": "6 O (4 at 2.52 and 2 at 2.53 Å) [SrO₆ octahedron, angles 76 to 104°]", "Ce": "6 O (2 at 2.20 and 4 at 2.37 Å) [CeO₆ octahedron, angles 79 to 101°]", "O1": "1 Ce at 2.20 Å, 2 Sr at 2.52 Å and 3 Rb (2 at 2.89 and 1 at 3.15 Å)", "O2": "2 Ce at 2.37 Å, 1 Sr at 2.53 Å and 3 Rb (1 at 2.86 and 2 at 3.00 Å)"}, "shortest_distances_of_other_pairs_Å": {"Rb–Rb": 3.65, "Sr–Ce": 3.65, "Sr–Sr": 3.66, "Ce–Ce": 3.66, "Rb–Sr": 3.86, "Rb–Ce": 3.86}, "lowest_mixture_of_other_formulas": [{"formula": "Rb2CeO3", "space_group": "C2/m", "share_of_atoms": 0.75, "formation_energy_eV_per_atom": -2.564, "structure_is_from": "the Materials Project"}, {"formula": "SrO", "space_group": "Fm-3m", "share_of_atoms": 0.25, "formation_energy_eV_per_atom": -2.976, "structure_is_from": "the Materials Project"}], "energy_above_that_mixture_meV_per_atom": -15}, "structure": {"cell": {"a": 6.315, "b": 3.662, "c": 6.833, "beta": 108.12}, "sites": [["Rb", "1a", 0, 0, 0], ["Rb", "1e", 0.5, 0.5, 0], ["Sr", "1f", 0, 0.5, 0.5], ["Ce", "1g", 0.5, 0, 0.5], ["O", "2m", 0.2646, 0, 0.6787], ["O", "2n", 0.2931, 0.5, 0.3172]], "relaxed_in": "r²SCAN", "before_relaxation": {"source": "a calculated one from the Alexandria database", "space_group": "P2/m", "cell": {"a": 6.368, "b": 3.696, "c": 6.89, "beta": 108.09}, "sites": [["Rb", "1a", 0, 0, 0], ["Rb", "1e", 0.5, 0.5, 0], ["Sr", "1f", 0, 0.5, 0.5], ["Ce", "1g", 0.5, 0, 0.5], ["O", "2m", 0.265, 0, 0.6778], ["O", "2n", 0.294, 0.5, 0.318]]}}, "notes_on_the_results": {"notes": ["Through its 6 O, Sr shares edges with 2 Sr and 4 Ce. Through its 6 O, Ce shares edges with 4 Sr and 2 Ce. That count leaves out Rb.", "The relaxed crystal is itself among the listed phases, one from Alexandria.", "No moments survive from a start with parallel spins.", "The band gap is indirect, from Γ to the zone-boundary point k = (0.5, 0, −0.5). The least direct gap lies at Γ. Here k is in the reciprocal axes of the conventional cell."]}, "run_times": {"relaxation_and_ground_state": ["The learned potential PET-MAD, first guess at the structure, which DFT may not use (8 atoms): 15 s on 4 vCPUs (Intel Xeon).", "r²SCAN single point, 2 runs (8 atoms): 10 s (60 k-points, spin-polarised) and 16 s (250 k-points) on 4 vCPUs (AMD EPYC).", "r²SCAN relaxation (8 atoms, 60 k-points, 6 steps): 14 s on 4 vCPUs (Intel Xeon).", "r²SCAN single point with band energies, 2 runs (8 atoms, 60 k-points): 13 s (bands at 16 k-points) and 20 s (bands at 137 k-points) on 4 vCPUs (Intel Xeon).", "Together these used 5.9 vCPU-minutes."]}}